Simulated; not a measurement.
{"formula": "Na2Ce(CO3)(PO4)", "space_group": "P2_1/m", "property": "electric field gradients and quadrupole couplings", "method": {"name": "r²SCAN+U (U = 1 eV on Ce)", "program": "dft", "known_error": "In our tests on 74 crystals, none a known magnet or with a U, 83 quadrupole couplings lay typically 10% from the measured ones, but small ones can be far off, and in four salts with nearly degenerate d orbitals Fe's Mössbauer splittings were mostly 1.6 to 3 times too large."}, "notes": ["The gradients are for atoms at rest. Vzz is the tensor's principal value of largest size. A coupling is the size of eQVzz/h, for the isotope's tabulated quadrupole moment Q (Stone, IAEA, INDC(NDS)-0833, 2021). A site's number counts its element's sites in the structure's order.", "Spin–orbit coupling is left out, which can move the gradients at and beside Ce. In our tests it moved some heavy elements' by next to nothing, and Bi's in Bi₂Se₃ by over half.", "The gradients are those of the magnetic state, whose order, uneven filling of the orbitals or slight distortion can give a site a gradient or an asymmetry that the structure's symmetry forbids. Where it makes a site's atoms differ, the largest is given. An NQR line leaves out the hyperfine field of that order, which would split it.", "The remaining notes are on the crystal's structure and ground state.", "In our tests on UO₂, CeO₂ and CeF₃, the gap in r²SCAN+U was about 1 to 3 eV too narrow (against the measured gaps in Chen and Kaltsoyannis, J. Phys. Chem. C 126, 11426, 2022; Lukens et al., Chemical Science, 2023; and Itoh et al., Journal of Luminescence, 2009).", "r²SCAN+U can choose the wrong magnetic order, or give one to a crystal that really has none."], "caution": "Some of these results are doubtful; see the notes after them.", "values": {"sites": {"Na": {"Vzz_1e21_V_per_m2": -1.09, "asymmetry": 0.16, "Vzz_axis": "at 41° to its shortest bond (to O)", "isotope": "23Na", "quadrupole_coupling_size_MHz": 2.75, "highest_NQR_line_MHz": 1.38}, "Ce": {"Vzz_1e21_V_per_m2": null}, "C": {"Vzz_1e21_V_per_m2": 3.21, "asymmetry": 0.28}, "P": {"Vzz_1e21_V_per_m2": -1.29, "asymmetry": 0.91}, "O1": {"Vzz_1e21_V_per_m2": 11.6, "asymmetry": 0.75, "isotope": "17O", "quadrupole_coupling_size_MHz": 7.15, "highest_NQR_line_MHz": 1.97}, "O2": {"Vzz_1e21_V_per_m2": -13.1, "asymmetry": 0.7, "isotope": "17O", "quadrupole_coupling_size_MHz": 8.1, "highest_NQR_line_MHz": 2.25}, "O3": {"Vzz_1e21_V_per_m2": 7.27, "asymmetry": 0.04, "isotope": "17O", "quadrupole_coupling_size_MHz": 4.5, "highest_NQR_line_MHz": 1.35}, "O4": {"Vzz_1e21_V_per_m2": 11.3, "asymmetry": 0.78, "isotope": "17O", "quadrupole_coupling_size_MHz": 6.97, "highest_NQR_line_MHz": 1.91}, "O5": {"Vzz_1e21_V_per_m2": 6.71, "asymmetry": 0.39, "isotope": "17O", "quadrupole_coupling_size_MHz": 4.15, "highest_NQR_line_MHz": 1.21}, "O6": {"Vzz_1e21_V_per_m2": 7.86, "asymmetry": 0.23, "isotope": "17O", "quadrupole_coupling_size_MHz": 4.87, "highest_NQR_line_MHz": 1.44}}}, "structure": {"cell": {"a": 5.188, "b": 7.07, "c": 9.396, "beta": 89.35}, "sites": [["Na", "4f", 0.257, 0.0079, 0.1974], ["Ce", "2e", 0.2103, 0.25, 0.5979], ["C", "2e", 0.2337, 0.25, 0.904], ["P", "2e", 0.7175, 0.25, 0.4031], ["O", "2e", 0.0139, 0.25, 0.839], ["O", "2e", 0.2522, 0.25, 0.0368], ["O", "2e", 0.4349, 0.25, 0.3564], ["O", "2e", 0.4372, 0.25, 0.82], ["O", "2e", 0.7113, 0.25, 0.5694], ["O", "4f", 0.1315, 0.5742, 0.6458]], "relaxed_in": "r²SCAN+U (U = 1 eV on Ce)", "starting_structure": "a calculated one from the Materials Project"}, "ground_state": {"method": "r²SCAN+U", "program": "dft", "energy_above_hull_meV_per_atom": 56, "magnetic_order": "ferromagnetic", "kind_of_order_is_decided_in_this_method": false}, "notes_on_the_results": {"notes": ["In 10²¹ V/m², Vzz comes out as +8.13 (asymmetry 0.33) at Ce. That isn't given as a value, since the f shell may be partly filled, and this calculation can't be relied on for which of its orbitals are filled.", "Where the asymmetry is near 1, Vzz's sign and axis say little.", "The remaining notes are on the crystal's structure and ground state.", "The magnetic order is undecided, since the lowest states are too close to rank with confidence.", "The electrons with a U may settle in several states, and this is the lowest that a search found in this cell."]}, "run_times": {"this_property": ["r²SCAN+U single point with electric field gradients (24 atoms, 126 k-points, spin-polarised): 56 s on 16 vCPUs (Intel Xeon)."]}}